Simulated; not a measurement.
{"formula": "Na3AcO3", "space_group": "Pm-3m", "property": "effective masses", "method": {"name": "r²SCAN without spin–orbit coupling or phonons, as the bare bands' conductivity masses, averaged over each edge's carriers at 300 K", "program": "The DFT code and BoltzTraP2 26.3.1", "known_error": "In our tests against HSE06 with spin–orbit coupling, r²SCAN's mean masses were 8% off for the electrons of 12 semiconductors and 13% off for the holes of nine, which were mostly too light."}, "notes": ["The distance to the next band is the least at one k-point, among the states within 0.1 eV of the edge.", "Spin–orbit coupling on its heavy atoms can change the masses markedly.", "Spin–orbit coupling splits a degenerate valence top, and in our tests on nine cubic crystals made the holes' density-of-states mass 1.8 times lighter.", "The remaining notes are on the crystal's structure and ground state.", "With spin–orbit coupling a gap in r²SCAN is usually too narrow, so it needn't be nearer the real one than the gap without."], "structure": {"cell": {"a": 4.994}, "sites": [["Na", "3c", 0, 0.5, 0.5], ["Ac", "1a", 0, 0, 0], ["O", "3d", 0.5, 0, 0]], "relaxed_in": "r²SCAN", "starting_structure": "a calculated one from the Alexandria database"}, "values": {"electron_mass_mₑ": 0.41, "electron_density_of_states_mass_mₑ": 0.39, "effective_density_of_conduction_states_at_300_K_per_cm3": 6.2e+18, "conduction_bottom_at": "Γ", "distance_to_the_next_conduction_band_eV": 4.46, "hole_mass_mₑ": 0.75, "hole_density_of_states_mass_mₑ": 15, "effective_density_of_valence_states_at_300_K_per_cm3": 1.5e+21, "valence_top_at": "Γ", "distance_to_the_next_valence_band_eV": 0.0}, "ground_state": {"method": "r²SCAN", "program": "dft", "energy_above_hull_meV_per_atom": 41, "magnetic_order": "none"}, "notes_on_the_results": {"notes": ["Three bands meet at the valence top, to within 5 meV.", "The remaining notes are on the crystal's structure and ground state.", "At its size, the gap in r²SCAN is typically 20 to 40% too narrow, by our tests, and can be under half the real one."]}, "run_times": {"this_property": ["r²SCAN single point with band energies, 5 runs (7 atoms, 256 k-points): from 6 s (bands at 1 k-point) to 14 s (bands at 243 k-points) on 4 vCPUs, summing to 48 s.", "r²SCAN single point with band energies, 2 runs (7 atoms, 256 k-points, bands at 320 k-points): 9 to 12 s each on 16 vCPUs (Intel Xeon).", "BoltzTraP2, band interpolation and Boltzmann transport (7 atoms, 4 bands, 614 irreducible k-points): 23 s on 4 vCPUs (AMD EPYC).", "Together these used 10 vCPU-minutes."]}}